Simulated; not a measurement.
{"formula": "CaMnRhSi2", "space_group": "I-4m2", "property": "Bader charges", "method": {"name": "r²SCAN, with Bader's analysis of the density", "program": "our DFT code", "known_error": "In our tests on over 100 crystals, our DFT code's and VASP's mean charges of an element differed by 0.01 e in the median, and by about 0.3 e at most, in perchlorates, where our DFT code's match a calculation with all the electrons."}, "notes": ["A Bader charge is not an oxidation state: in a salt it's usually smaller, and in an alloy it also counts how the atoms share the space.", "Our own script averages the atoms' charges, and gives any maximum of the density on a bond between two like atoms of a non-metal or metalloid to those atoms.", "Electrons between the atoms, as in an electride, count as an atom's unless the density has a maximum there.", "The remaining notes are on the crystal's structure and ground state.", "r²SCAN can give a metal moments that are too large, or that the real one lacks, and can choose the wrong order."], "structure": {"cell": {"a": 4.009, "c": 10.345}, "sites": [["Ca", "2a", 0, 0, 0], ["Mn", "2c", 0, 0.5, 0.25], ["Rh", "2d", 0, 0.5, 0.75], ["Si", "4e", 0, 0, 0.3797]], "relaxed_in": "r²SCAN", "starting_structure": "a calculated one, made by putting other elements into a structure from the Materials Project or the Crystallography Open Database and relaxing it with the learned potential PET-OMat"}, "values": {"mean_charges_e": {"Ca": 1.39, "Mn": 0.43, "Rh": -1.11, "Si": -0.35}, "mean_basin_volumes_Å3": {"Ca": 12.8, "Mn": 13.0, "Rh": 20.9, "Si": 18.2}}, "ground_state": {"method": "r²SCAN", "program": "our DFT code", "energy_above_hull_meV_per_atom": 28, "magnetic_order": "ferromagnetic"}, "run_times": {"this_property": ["Our DFT code, r²SCAN single point with Bader charges (5 atoms, 12×12×12 k-mesh, spin-polarised): 77 s on 4 vCPUs (AMD EPYC)."]}}